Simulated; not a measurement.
{"formula": "CaMg2Au4", "space_group": "I4/mmm", "property": "orbital make-up of the electronic states", "method": {"name": "r²SCAN, with Löwdin's projections of the states", "program": "our DFT code", "known_error": "In our tests on 61 crystals, our DFT code and VASP agreed within 0.05 eV on a centre and 1 point on a share nine times in ten, but another choice of orbitals often changes a share by 10 to 60% of itself, and typically moves a centre by 0.1 eV, or by 0.3 for an early metal's d and 0.7 for a metal's p."}, "notes": ["Our DFT code projects the states on free atoms' orbitals, made orthogonal by Löwdin's method, and our own script averages over energy, so counts and shares are approximate.", "A shell's centre is the mean energy of the middle 80% of its filled states, over all its element's atoms, and its marks are the means around their 10% and 90% points. Its count includes its share of the bonds, so a formally empty shell has one too.", "Energies are from the Fermi level, and states are counted down to −12 eV. A shell may have gaps between its marks, so its centre is a mean and needn't be a level. Weight in a distant band can pull a mark far out, and the centre too.", "Densities of states are of both spins, and are converged to about 5%, except beside narrow peaks and in dips. Those at the Fermi level are averaged over about 0.1 eV, so beside a steep edge they take in its tail.", "The empty d shell of Ca is projected on for the shares, and not for the counts.", "The d shell of Ca is wide enough to take in part of the neighbours' states, so its weight at the Fermi level can be too high.", "These states are calculated without spin–orbit coupling, which would split Au 5d."], "caution": "Some of these results are doubtful; see the notes after them.", "structure": {"cell": {"a": 7.003, "c": 5.591}, "sites": [["Ca", "2a", 0, 0, 0], ["Mg", "4d", 0, 0.5, 0.25], ["Au", "8h", 0.2997, 0.2997, 0]], "relaxed_in": "r²SCAN", "starting_structure": "a calculated one from the Alexandria database"}, "values": {"filled_shells": {"Au 5d": {"electrons_per_atom": 9.8, "centre_eV": -4.8, "lower_mark_eV": -6.0, "upper_mark_eV": -3.4}}, "states_at_the_fermi_level_per_eV_per_atom": 0.27, "mean_states_per_eV_per_atom_in_ranges_from_the_fermi_level": {"−1.5 to 0 eV": 0.26, "−0.3 to 0 eV": 0.21, "0 to 0.3 eV": 0.39, "0 to 1.5 eV": 0.36}, "shares_at_the_fermi_level_percent": {"Ca 3d": 15, "Au 5d": 8, "the rest": 77}, "states_at_the_fermi_level_per_eV_per_atom_of_its_element": {"Ca 3d": 0.28, "Au 5d": 0.036}}, "ground_state": {"method": "r²SCAN", "program": "our DFT code", "energy_above_hull_meV_per_atom": 5, "magnetic_order": "none"}, "notes_on_the_results": {"notes": ["Within 1.5 eV of the Fermi level the density of states, per eV and atom and averaged over about 0.1 eV, is highest (0.41) at +0.20 eV. Within 1.5 eV of the Fermi level it is lowest (0.21) at −0.15 eV.", "The rest of the states lies in shells that aren't named, such as most elements' outer s, or in no orbital, as between the atoms. At the Fermi level it is so large that the named shells are a poor description. Most metals' empty p shells aren't projected on, so their neighbours' counts and shares take in part of that weight."]}, "run_times": {"this_property": ["Our DFT code, r²SCAN single point with density of states, 2 runs (7 atoms, 8×8×8 k-mesh, 15×15×15 k-mesh for the density of states): 12 to 15 s each on 16 vCPUs (AMD EPYC).", "Of these, the runs added for the analysis of the shells (methods run: r²SCAN) used 4.0 vCPU-minutes.", "Of these, the runs added for the analysis of the Fermi level (methods run: r²SCAN) used 3.2 vCPU-minutes.", "A calculation may also rest on runs that weren't added for it."]}}